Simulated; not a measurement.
{"step": "chain-C6* → 2 CCC*", "abbreviations": {"chain-C6": "a chain of bare carbon atoms, C6"}, "face": "δ-Ni₂Si(100)", "about": "Part of a survey of atoms and small clusters of C, B, Si and P, some with N or O, which a precursor or co-reactant might leave in the thermal atomic layer deposition of Ni2Si on itself. The slab was cut from the crystal at rev-vdW-DF2's lattice (a = 5.016, b = 3.715, c = 7.040 Å), and is 6.9 Å thick, with its lowest 44% of atoms held and Ni outermost. In rev-vdW-DF2 it had the lowest surface energy, by only 1 to 3%, of 57 endings of 9 low-index faces that aren't polar, each in its smallest cell, at chemical potentials midway between those of the film's equilibria with its two neighbouring solids. In rev-vdW-DF2's tests of this slab with Cl, CO and an adatom, a finer k-mesh than the energies' moved an energy of adsorption by up to 0.007 eV (0.5%), a wider cell (where the site was the same) by 0.009 eV (0.7%), and more held layers by 0.07 eV (5.0%), where the percentages are of those energies' mean size. The film is taken to be this form of the crystal, though it may grow in another, or be amorphous.", "method": "Plane-wave PAW DFT in our DFT code. rev-vdW-DF2 made the structures and vibrations, from starts that learned potentials proposed, and r²SCAN+rVV10, optB88-vdW and RPBE are single points on those structures. optB88-vdW is close kin to rev-vdW-DF2, so their agreement shows little, and RPBE has no dispersion, so it binds large fragments too weakly. A star marks what is adsorbed. Each fragment is alone in its cell on a clean face, where a film that grows is crowded and rough. Energies are electronic, with no zero-point energy unless they say so. The slab is Ni48Si24, with its lowest 32 atoms held, in a cell of 1.05 nm² by 22.5 Å, with a dipole correction. Its k-mesh is 2×2 shifted for structures and 3×3 for energies, which are extrapolated from a Gaussian smearing of 0.2 eV. Each energy had a search for lower electronic states. rev-vdW-DF2's also tested for a magnet, and the other methods have spin only where it found one. Wavenumbers are with the slab held still, so by the reduced mass the stretch of a bond to one of its atoms is too low, by up to about half where that atom is much the lighter. Reactants and products are each at their lowest found, and apart, from runs that aren't among those timed here. Atoms count as bonded within 1.22 times the sum of their covalent radii plus 0.1 Å, and hollows of different stacking aren't told apart.", "search": "The learned potential PET-MAD began 18 scans and 40 guesses with the bonds half made, and refined the lowest, which it also tried at 24 other places. Another learned potential climbed from 32 copies of the lowest tops. DFT tried 1 of the lowest paths, and a lower one may exist. Moves between sites and conformers are taken to be faster than the step. One calculator jumped between all these structures, which is the likely cause of any warning on its trajectory's energy.", "known_errors": ["Against 15 barriers of small molecules on Ru, Rh, Ir and NiAl, derived from measurements (three are those of functionals that match molecular beams, one of them RPBE), the mean absolute error was 0.41 eV (46% of the mean size) in rev-vdW-DF2, 0.50 (55%) in r²SCAN+rVV10, 0.35 (39%) in optB88-vdW and 0.16 (18%) in RPBE. On average rev-vdW-DF2 put the 7 from the gas 0.56 eV (77%) too low, the 5 splittings on the surface 0.29 eV (31%) too low and the 3 recombinations 0.28 eV (22%) too high. In rev-vdW-DF2, 29 differences between them of over 0.2 eV (0.87 on average) were 58% off, and 86% had the right sign. So rev-vdW-DF2 missed our pass mark (0.2 eV and 25%, with differences under 50% off and 85% right in sign). RPBE met it. Trends between faces are barely tested. No measured case had a halogen, a precursor or a large ligand, or was on Mo or a silicide.", "No measured case had B, Si, P, a bare cluster or a C–C scission, and the error in an energy of formation grows with each atom.", "A random 162 steps were searched again on PET-MAD alone, about three times as hard and from another seed. In rev-vdW-DF2 its top was over 0.1 eV lower (about 14% of a typical barrier) in 24, and that much higher in 11. Only 10 of the lower ones were converged saddles that lead to the products, and those were at most 0.5 eV lower.", "As a test of the program alone, VASP made r²SCAN+rVV10 single points on the same structures for 1099 steps of smaller fragments without spin. Its barriers differed from our DFT code's by a mean 0.004 eV (0.6% of their mean size), and by at most 0.03."], "outcome": "The top is a saddle that was converged on DFT's forces, with a negative curvature along its mode. DFT relaxations from its two sides gave the structures before and after it. Those could stop at 0.05 eV/Å, so either may be a shelf and no true minimum.", "top_above_the_reactants_eV": {"rev-vdW-DF2": 1.95, "r²SCAN+rVV10": 1.87, "optB88-vdW": 2.1, "RPBE": 2.29, "range": "0.42 eV, 20% of their mean size (0.23 eV without RPBE)"}, "reaction_energy_eV": {"rev-vdW-DF2": 1.25, "r²SCAN+rVV10": 1.18, "optB88-vdW": 1.31, "RPBE": 1.26, "range": "0.13 eV, 10% of their mean size (0.13 eV without RPBE)", "signs": "agree"}, "rates": {"about": "By transition-state theory, at kT/h over the highest in free energy of the top and the two sides, with no tunnelling, diffusion or count of equivalent paths. Where two fragments meet, a constant is per site, and is to be multiplied by both coverages. The adsorbate's atoms vibrate harmonically on a rigid slab, with imaginary modes and those under 50 cm⁻¹ raised to that, which understates the entropy of what is loosely bound.", "°C": [200, 300, 400], "forward": {"rev-vdW-DF2_zero_point_change_to_the_top_eV": -0.04, "rev-vdW-DF2_prefactor_over_the_top_at_300_°C_per_s": "1.2e+12", "log10_rate_constant_per_s": {"rev-vdW-DF2": [-8.2, -4.7, -2.2], "r²SCAN+rVV10": [-7.4, -4.0, -1.6], "optB88-vdW": [-9.8, -6.0, -3.3], "RPBE": [-11.9, -7.7, -4.8], "range": [4.5, 3.7, 3.2], "range_without_RPBE": [2.4, 2.0, 1.7]}}, "backward": {"rev-vdW-DF2_zero_point_change_to_the_top_eV": 0.01, "rev-vdW-DF2_prefactor_over_the_top_at_300_°C_per_s": "7.0e+12", "log10_rate_constant_per_s": {"rev-vdW-DF2": [5.3, 6.6, 7.5], "r²SCAN+rVV10": [5.4, 6.7, 7.6], "optB88-vdW": [4.3, 5.8, 6.9], "RPBE": [1.6, 3.6, 5.0], "range": [3.8, 3.1, 2.6], "range_without_RPBE": [1.1, 0.9, 0.7]}}}, "in_rev-vdW-DF2": {"apart": {"chain-C6*": "C to 3 Ni and 1 Si; C to 1 Ni (×2); C to 2 Ni", "CCC*": "C to 2 Ni and 1 Si (×2); C to 2 Ni"}, "along_the_path": {"before": {"eV_against_the_top_on_the_structures_mesh": -0.84, "parting_C3–C4_Å": 1.33, "bonded": "C to 2 Ni and 1 Si; C to 1 Ni and 1 Si (×2); C to 1 Ni (×2)"}, "top": {"eV_against_the_top_on_the_structures_mesh": 0.0, "parting_C3–C4_Å": 1.79, "bonded": "C to 2 Ni and 1 Si (×2); C to 1 Ni and 1 Si (×2); C to 2 Ni; C to 1 Ni"}, "after": {"eV_against_the_top_on_the_structures_mesh": -0.72, "parting_C3–C4_Å": 2.77, "bonded": "C to 2 Ni and 1 Si (×2); C to 1 Ni and 1 Si (×2); C to 2 Ni; C to 1 Ni"}}, "at_the_top": {"bonds_to_the_slab_Å": {"C1–Ni(s)": [1.87, 1.91], "C1–Si(s)": [2.11], "C2–Ni(s)": [2.02], "C2–Si(s)": [2.35], "C3–Ni(s)": [1.8, 2.14], "C4–Ni(s)": [1.87], "C4–Si(s)": [2.04], "C5–Ni(s)": [2.2], "C6–Si(s)": [1.85], "C6–Ni(s)": [1.92, 2.29]}, "own_bonds_Å": {"C1–C2": 1.36, "C2–C3": 1.34, "C3–C4": 1.79, "C4–C5": 1.32, "C5–C6": 1.31}, "bader_charge_e": -2.65, "bader_charges_e": {"C1": -0.55, "C2": -0.29, "C3": -0.25, "C4": -0.54, "C5": -0.28, "C6": -0.76}, "work_function_eV": {"clean": 4.95, "with_it": 5.16}, "d_band_centre_of_the_bonded_atoms_when_clean_eV": -1.57, "largest_move_of_a_slab_atom_Å": 1.4, "wavenumbers_cm-1": "404i 170 231 266 311 323 393 412 416 424 479 499 520 541 1154 1250 1534 1734", "structure_Å": "C1 0.00 0.00 0.71; C2 -0.99 0.88 1.04; C3 -2.30 1.08 1.21; C4 -3.30 -0.35 0.81; C5 -2.63 -1.48 0.98; C6 -1.81 -2.45 0.70; Si(s) -0.74 0.35 -1.24; Ni(s) 1.43 -0.05 -0.49; Ni(s) -0.05 -1.84 0.21; Ni(s) -1.42 2.39 -0.23; Ni(s) -4.00 1.38 0.72; Si(s) -4.70 -0.81 -0.61; Ni(s) -2.38 -1.30 -1.19; Si(s) -1.84 -3.71 -0.64"}}, "notes_on_the_results": {"doubts": ["The top moves an atom of the slab by 1.4 Å, so it doesn't simply lie on the face as that was cut."]}, "run_times": ["a search for a fragment's poses with the learned potential PET-MAD (78 atoms): 613 s on 16 vCPUs (AMD EPYC).", "a search for a step's saddles with the learned potential PET-MAD (78 atoms): 784 s on 16 vCPUs (AMD EPYC).", "rev-vdW-DF2 search for a saddle and its ends in our DFT code, with the learned potential PET-MAD choosing the steps (78 atoms): 480 s on 16 vCPUs (Intel Xeon).", "rev-vdW-DF2 relaxation of a slab in our DFT code (72 atoms): 23 s on 16 vCPUs (AMD EPYC).", "rev-vdW-DF2 single point on a slab in our DFT code, with a search for lower electronic states, 3 runs (72 to 78 atoms): 21 to 215 s each on 16 vCPUs (AMD EPYC).", "r²SCAN+rVV10 single point on a slab in our DFT code, with a search for lower electronic states, 2 runs (72 to 78 atoms): 89 to 288 s each on 16 vCPUs (AMD EPYC, Intel Xeon).", "optB88-vdW single point on a slab in our DFT code, with a search for lower electronic states, 2 runs (72 to 78 atoms): 32 to 127 s each on 16 vCPUs (AMD EPYC, Intel Xeon).", "RPBE single point on a slab in our DFT code, with a search for lower electronic states, 2 runs (72 to 78 atoms): 26 to 84 s each on 16 vCPUs (AMD EPYC, Intel Xeon).", "searches for saddles and their ends with a learned potential, and not DFT (78 atoms): 11 s on one shared H100.", "rev-vdW-DF2 force constants of an adsorbate by finite differences in our DFT code (78 atoms): 628 s on 16 vCPUs (AMD EPYC)."]}